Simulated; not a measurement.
{"material": "amorphous SiO₂/largely crystalline HfO₂ with an oxide layer of 75% La and 25% Dy", "family": "dipole layers between amorphous silica and largely crystalline hafnia", "design": {"dopant": "La", "codopant": "Dy", "share": 25}, "added_cations_1e14_per_cm2": {"Dy": 1.81, "La": 5.44}, "method": "Learned potentials made this structure. NEP89 quenched the two films, and PET-MAD relaxed them, and then, with every mass set to 25 u, melted the middle of the stack at 5000 K, held it at 3200 K for 4.5 ps, cooled it to 1400 K in 9 ps and then to 100 K, and relaxed it. r²SCAN in our DFT code at 500 eV (PAW, Γ point, dipole correction) then relaxed it for up to 12 steps, towards 0.12 eV/Å. Atoms tagged 0 stayed where the potentials put them, and those tagged 2 moved as one body. The undoped stacks' and crystalline oxides' values were calculated beforehand in our DFT code, with the same PAW files. A threshold shift is the vacuum step of a blank, which is the same stack with a layer of HfO₂, less this stack's. The learned potential is poor for open 4f shells, so it melted Y in place of Dy, and only the DFT relaxation tells the two apart. There Dy is trivalent, with its 4f electrons held in the core, so their levels are left out of the gap.", "check_against_measurements": "This method missed its check: for six elements, differences between mean shifts were 0.32 V off, where 0.25 was allowed and predicting no change gives 0.44. That supports a large change's direction, and not its size. The other quantities are unchecked. Measured with Dy alone, in other stacks: about −0.25 V from a 1 nm cap, of which an unknown share reached the interface (Van Elshocht et al., Journal of Vacuum Science and Technology B 27, 209, 2009).", "limits": "There is no silicon channel, gate metal or fixed charge, and the layer was put at the interface by hand. The potentials have no explicit long-range electrostatics. PET-MAD's energies favour large dipoles more than r²SCAN's do, so it probably exaggerates differences between layers. The slab's free faces can set its gap. The melt's height is fixed by an assumed volume for each oxide, which the added thickness mostly repeats.", "note": "This is one small glass. Its step scatters from glass to glass by 0.6 to 1.2 V, depending on the layer, so only the mean of many is a prediction. A state's shares are as our DFT code divides it among the atoms, and another division would give other shares.", "caution": "Some of these results are doubtful; see the notes after them.", "zero_of_the_shifts": "The blank only adds HfO₂ to HfO₂, which should shift nothing, yet its vacuum step lies 0.26 ± 0.05 V from that of the stack with no layer, for an unknown cause. So the zero of these shifts is unsure by about that much, and those from the blank were mostly more negative than the measured ones.", "threshold_shift_of_all_cells_V": {"mean": -0.62, "standard_error": 0.06, "cells": 127, "mean_from_the_stack_with_no_layer": -0.359}, "r2SCAN": {"vacuum_step_hafnia_less_silica_eV": -0.72, "slab_gap_eV": 4.332, "highest_filled_state_shares": {"O": 0.94, "Si": 0.01, "Hf": 0.02, "La": 0.02, "Dy": 0.01}, "lowest_empty_state_shares": {"O": 0.65, "Si": 0.22, "Hf": 0.02, "La": 0.1, "Dy": 0.01}, "threshold_shift_V": -0.307, "largest_force_left_eV_per_angstrom": 0.119, "dopants": {"Dy": {"effective_coordination_number": 4.84, "oxygen_bond_angstrom": 2.233, "share_of_its_oxygens_on_Si": 0.45, "share_of_its_oxygens_on_Hf": 0.45}, "La": {"effective_coordination_number": 5.07, "oxygen_bond_angstrom": 2.406, "share_of_its_oxygens_on_Si": 0.48, "share_of_its_oxygens_on_Hf": 0.59}}, "Si_O_Si_bridges": 39, "oxygens_on_one_Si": 18, "O_O_bonds": 0}, "structure_from_the_learned_potentials": {"cell_angstrom": [10.5, 10.5, 29.0], "elements": "O Si O Si O O O O O O Si O Si O O O O Si O Si O O O Si O O Si O O O O Si Si Si O O Si O Si O O O O O O O Si Si Si O Si O Si Si O Si O O O O Si O Si Si O O O O O O Si O O Hf O O O O O O O Hf O O Hf O O Hf Hf Hf Hf O O O O O Hf O O O O O Hf O Hf Hf Hf O Hf O Hf Hf O O O Hf O Hf Hf O O O O Hf O O O O O O Hf O O Hf O O Hf O O Hf Hf O O O La O La O O O La O O La O La O La O O O Dy Dy O", "tags": "10001100010110110101101110011001111100011100111000100111100001000000010011211212221112221112221121211221212112211211211221221222211222112112221111111111111111111111", "positions_angstrom": [[1.79, 3.059, 10.226], [8.499, 0.38, 6.34], [6.005, 5.307, 7.932], [9.253, 5.872, 6.875], [0.157, 5.316, 12.957], [6.847, 3.366, 9.898], [2.183, 1.842, 8.121], [8.112, 10.235, 7.783], [0.698, 2.908, 6.2], [6.903, 8.793, 9.159], [9.8, 2.844, 7.048], [3.004, 6.358, 13.739], [1.037, 1.897, 9.272], [5.594, 0.103, 7.314], [2.947, 4.972, 11.556], [0.638, 0.717, 10.308], [1.512, 9.627, 7.789], [9.705, 0.099, 10.815], [10.091, 1.973, 8.384], [8.364, 7.982, 9.39], [6.221, 0.859, 9.638], [7.318, 10.379, 5.328], [8.563, 1.278, 10.641], [3.279, 3.582, 10.725], [0.839, 8.038, 12.188], [7.854, 5.862, 6.043], [1.434, 7.113, 6.026], [9.868, 10.429, 12.451], [2.545, 8.117, 9.746], [1.994, 0.681, 5.76], [9.397, 4.352, 7.414], [3.796, 4.145, 15.421], [3.689, 0.293, 15.011], [5.222, 2.431, 13.007], [10.332, 3.415, 18.432], [5.657, 7.84, 14.873], [5.011, 2.874, 6.125], [5.503, 6.865, 5.825], [4.252, 7.87, 5.833], [8.262, 7.025, 10.67], [8.058, 6.582, 14.183], [2.162, 0.773, 15.316], [9.069, 6.907, 8.139], [4.816, 9.271, 5.117], [9.399, 9.218, 9.965], [4.278, 4.04, 9.53], [7.042, 1.865, 10.591], [2.5, 8.381, 8.181], [2.096, 2.129, 6.516], [8.59, 2.023, 6.318], [3.943, 5.417, 12.817], [5.71, 4.23, 5.544], [5.738, 3.947, 8.808], [1.156, 3.912, 19.294], [6.385, 1.714, 12.032], [9.07, 0.065, 13.964], [2.172, 4.003, 15.372], [1.685, 7.072, 7.645], [0.053, 6.23, 5.907], [9.991, 10.393, 6.034], [1.025, 9.971, 6.259], [7.775, 9.592, 13.839], [6.66, 10.376, 8.496], [6.28, 5.552, 6.331], [3.852, 8.416, 7.3], [5.303, 1.534, 5.243], [3.381, 3.003, 6.091], [5.571, 2.79, 7.67], [1.128, 8.597, 5.431], [10.174, 4.42, 15.473], [5.718, 0.02, 5.69], [2.946, 6.941, 5.34], [2.481, 3.309, 18.534], [3.815, 7.535, 15.414], [6.368, 9.334, 22.063], [8.206, 0.312, 20.205], [6.359, 3.132, 13.974], [6.366, 4.087, 22.065], [9.457, 5.893, 17.996], [8.119, 3.761, 23.876], [8.118, 9.012, 23.876], [4.616, 5.201, 22.358], [3.447, 9.336, 14.268], [1.097, 0.309, 20.207], [9.92, 1.605, 19.781], [9.867, 9.335, 22.06], [1.125, 1.319, 23.823], [8.117, 10.45, 22.35], [4.417, 4.479, 18.236], [4.672, 9.678, 18.241], [8.241, 4.392, 18.274], [9.87, 1.36, 21.869], [4.619, 1.319, 23.822], [2.865, 4.088, 22.065], [8.036, 2.776, 19.551], [9.91, 0.661, 18.025], [4.619, 10.449, 22.351], [2.951, 5.79, 18.227], [1.116, 3.759, 23.883], [3.454, 8.36, 17.196], [6.328, 0.536, 18.288], [6.368, 6.611, 21.873], [2.867, 7.865, 23.455], [8.099, 5.522, 20.192], [2.867, 2.612, 23.45], [6.349, 1.701, 19.874], [9.868, 2.614, 23.451], [6.341, 5.354, 18.214], [2.827, 1.511, 19.777], [1.113, 9.012, 23.877], [1.117, 5.199, 22.358], [9.741, 7.006, 19.583], [6.481, 8.326, 17.962], [2.87, 1.365, 21.863], [1.171, 7.883, 19.451], [2.916, 6.928, 19.772], [4.613, 3.759, 23.879], [6.374, 6.874, 19.677], [1.048, 5.616, 14.622], [9.871, 4.084, 22.064], [8.11, 1.322, 23.82], [7.918, 3.382, 16.592], [1.124, 6.571, 23.827], [1.116, 10.451, 22.35], [4.603, 0.303, 20.213], [2.872, 6.615, 21.871], [2.866, 9.339, 22.068], [9.867, 6.611, 21.873], [8.119, 6.571, 23.828], [4.545, 3.183, 16.488], [8.097, 9.686, 18.442], [6.366, 1.361, 21.864], [4.619, 9.008, 23.876], [6.368, 7.863, 23.455], [4.794, 2.829, 19.432], [9.548, 8.408, 17.937], [9.868, 7.867, 23.452], [4.63, 5.514, 20.198], [2.909, 0.254, 18.26], [6.366, 2.614, 23.448], [8.119, 5.201, 22.356], [4.618, 6.568, 23.832], [8.921, 1.638, 14.402], [8.04, 8.086, 19.953], [0.938, 6.641, 10.762], [4.717, 0.058, 16.246], [1.114, 9.272, 17.475], [5.338, 5.986, 12.356], [4.094, 2.633, 11.749], [10.185, 9.963, 14.997], [6.646, 1.544, 15.877], [4.141, 4.047, 13.781], [4.55, 1.294, 14.002], [6.919, 7.646, 12.547], [1.416, 7.543, 15.35], [0.264, 2.285, 16.108], [4.228, 5.595, 16.02], [8.413, 4.336, 14.043], [7.847, 10.117, 16.482], [1.098, 2.752, 20.434], [4.569, 8.094, 19.676], [7.56, 8.113, 15.782], [1.292, 9.232, 13.782], [1.075, 5.334, 20.092]]}, "structure_after_r2SCAN": {"cell_angstrom": [10.5, 10.5, 29.0], "elements": "O Si O Si O O O O O O Si O Si O O O O Si O Si O O O Si O O Si O O O O Si Si Si O O Si O Si O O O O O O O Si Si Si O Si O Si Si O Si O O O O Si O Si Si O O O O O O Si O O Hf O O O O O O O Hf O O Hf O O Hf Hf Hf Hf O O O O O Hf O O O O O Hf O Hf Hf Hf O Hf O Hf Hf O O O Hf O Hf Hf O O O O Hf O O O O O O Hf O O Hf O O Hf O O Hf Hf O O O La O La O O O La O O La O La O La O O O Dy Dy O", "tags": "10001100010110110101101110011001111100011100111000100111100001000000010011211212221112221112221121211221212112211211211221221222211222112112221111111111111111111111", "positions_angstrom": [[1.71, 3.182, 10.131], [8.499, 0.38, 6.34], [6.005, 5.307, 7.932], [9.253, 5.872, 6.875], [0.024, 5.585, 12.65], [6.807, 3.393, 9.923], [2.183, 1.842, 8.121], [8.112, 10.235, 7.783], [0.698, 2.908, 6.2], [6.879, 8.815, 9.177], [9.8, 2.844, 7.048], [2.865, 6.803, 13.392], [1.03, 1.937, 9.256], [5.594, 0.103, 7.314], [2.829, 5.207, 11.315], [0.644, 0.76, 10.296], [1.512, 9.627, 7.789], [9.684, 0.17, 10.764], [10.091, 1.973, 8.384], [8.348, 8.009, 9.383], [6.188, 0.878, 9.596], [7.318, 10.379, 5.328], [8.528, 1.329, 10.536], [3.182, 3.799, 10.556], [0.612, 8.304, 12.05], [7.854, 5.862, 6.043], [1.434, 7.113, 6.026], [9.789, 10.668, 12.402], [2.568, 8.161, 9.739], [1.994, 0.681, 5.76], [9.397, 4.352, 7.414], [3.6, 4.573, 15.102], [3.461, 0.709, 14.718], [5.174, 2.627, 12.707], [9.917, 4.121, 18.082], [5.468, 8.229, 14.657], [5.011, 2.874, 6.125], [5.503, 6.865, 5.825], [4.252, 7.87, 5.833], [8.246, 7.086, 10.666], [7.854, 7.04, 13.933], [1.92, 1.174, 14.952], [9.069, 6.907, 8.139], [4.816, 9.271, 5.117], [9.368, 9.283, 9.923], [4.222, 4.154, 9.371], [7.006, 1.871, 10.554], [2.5, 8.381, 8.181], [2.096, 2.129, 6.516], [8.59, 2.023, 6.318], [3.817, 5.817, 12.525], [5.71, 4.23, 5.544], [5.738, 3.947, 8.808], [0.786, 4.565, 18.888], [6.255, 1.636, 11.938], [8.906, 0.363, 13.883], [1.981, 4.413, 14.984], [1.685, 7.072, 7.645], [0.053, 6.23, 5.907], [9.991, 10.393, 6.034], [1.025, 9.971, 6.259], [7.594, 9.953, 13.618], [6.66, 10.376, 8.496], [6.28, 5.552, 6.331], [3.852, 8.416, 7.3], [5.303, 1.534, 5.243], [3.381, 3.003, 6.091], [5.571, 2.79, 7.67], [1.128, 8.597, 5.431], [10.016, 4.994, 15.222], [5.718, 0.02, 5.69], [2.946, 6.941, 5.34], [2.039, 3.887, 18.046], [3.596, 7.991, 15.163], [6.0, 10.009, 21.655], [7.858, 0.997, 19.82], [6.28, 3.516, 13.473], [5.998, 4.762, 21.656], [8.945, 6.631, 17.508], [7.75, 4.436, 23.467], [7.75, 9.687, 23.468], [4.248, 5.876, 21.95], [3.282, 9.755, 13.964], [0.714, 0.969, 19.796], [9.542, 2.29, 19.378], [9.499, 10.01, 21.651], [0.756, 1.994, 23.414], [7.748, 11.125, 21.941], [4.053, 5.096, 17.878], [4.336, 10.28, 17.919], [7.854, 5.038, 17.813], [9.502, 2.035, 21.46], [4.25, 1.994, 23.414], [2.496, 4.763, 21.657], [7.611, 3.429, 19.087], [9.606, 1.375, 17.612], [4.25, 11.124, 21.942], [2.554, 6.363, 17.867], [0.747, 4.434, 23.474], [3.161, 8.881, 16.922], [6.002, 1.151, 17.93], [5.999, 7.286, 21.465], [2.498, 8.54, 23.046], [7.765, 6.168, 19.781], [2.498, 3.287, 23.042], [5.952, 2.364, 19.479], [9.499, 3.289, 23.042], [5.963, 5.965, 17.834], [2.448, 2.149, 19.367], [0.744, 9.687, 23.468], [0.749, 5.874, 21.949], [9.378, 7.638, 19.184], [6.156, 8.923, 17.649], [2.501, 2.04, 21.454], [0.824, 8.507, 19.077], [2.576, 7.579, 19.359], [4.245, 4.434, 23.47], [6.032, 7.506, 19.295], [0.905, 6.06, 14.296], [9.502, 4.759, 21.655], [7.742, 1.997, 23.412], [7.592, 4.056, 16.107], [0.755, 7.246, 23.418], [0.748, 11.126, 21.941], [4.239, 0.944, 19.817], [2.504, 7.29, 21.462], [2.497, 10.014, 21.66], [9.498, 7.286, 21.464], [7.751, 7.246, 23.42], [4.336, 3.65, 16.199], [7.734, 10.3, 18.127], [5.997, 2.036, 21.456], [4.25, 9.684, 23.468], [6.0, 8.538, 23.046], [4.348, 3.453, 19.099], [9.216, 9.073, 17.634], [9.499, 8.542, 23.044], [4.264, 6.151, 19.794], [2.564, 0.871, 17.867], [5.997, 3.289, 23.04], [7.751, 5.876, 21.947], [4.249, 7.243, 23.424], [8.855, 1.952, 14.252], [7.697, 8.736, 19.627], [0.742, 6.839, 10.663], [4.464, 0.517, 15.963], [0.791, 9.874, 17.096], [5.173, 6.405, 11.976], [4.045, 2.869, 11.544], [9.952, 10.108, 14.885], [6.428, 2.053, 15.577], [4.054, 4.534, 13.535], [4.396, 1.722, 13.812], [6.66, 8.092, 12.328], [1.304, 7.957, 15.052], [0.131, 2.868, 15.845], [3.913, 6.036, 15.77], [8.242, 4.854, 13.735], [7.55, 10.637, 16.144], [0.747, 3.417, 20.038], [4.248, 8.724, 19.364], [7.408, 8.539, 15.572], [1.106, 9.608, 13.535], [0.677, 5.984, 19.682]]}, "notes_on_the_results": {"known_limit": "Where our DFT code holds a lanthanide's 4f shell in the core, it uses pslibrary's PAW files with an added f projector. That projector was set by agreement with VASP, so a repeat in VASP isn't wholly independent. "}, "run_times": ["melt and quench of 2 cells with the learned potential PET-MAD, 64 runs (164 atoms): 2,838 to 6,521 s each on 4 vCPUs (AMD EPYC, Intel Xeon).", "r²SCAN relaxation in our DFT code, 127 runs (164 atoms): 148 to 838 s each on 16 vCPUs (AMD EPYC, Intel Xeon).", "HSE06 single point in our DFT code, 4 runs (164 atoms): 502 to 893 s each on 16 vCPUs (AMD EPYC, Intel Xeon)."]}